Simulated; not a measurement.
{"formula": "Y2Mn2O7", "space_group": "Fd-3m", "property": "surface energy and band edges", "of": {"face": "(2 1 1)", "terminations": ["O, with YMnO at 0.38 Å beneath it as cut", "2 O, with YMn at 0.19 Å beneath it as cut"]}, "method": {"name": "r²SCAN+U (U = 1.7 eV on Mn) on a slab, with HSE06 for the band edges that are marked so", "program": "dft"}, "notes": ["The cut breaks 13.3 Y–O (2.15 to 2.44 Å) and 10.0 Mn–O (1.92 Å) bonds per nm², for the two new faces together.", "The slab's two sides differ, so its energy and stress are their means, and any pair of numbers is in the order of the terminations.", "With a U, the d or f electrons at a face may have several states, and no other was sought.", "The slab is bare and stoichiometric. A learned potential (PET-OMat) chose its cut and starting positions, from which r²SCAN+U relaxed it, with its middle held.", "The remaining notes are on the crystal's structure and ground state.", "In our tests on oxides, the gap in r²SCAN with a U missed measured ones by 0.5 eV on average, and was about as often too wide as too narrow.", "r²SCAN+U can choose the wrong magnetic order, or give one to a crystal that really has none."], "caution": "Some of these results are doubtful; see the notes after them.", "structure": {"origin_choice": 2, "cell": {"a": 9.915}, "sites": [["Y", "16c", 0, 0, 0], ["Mn", "16d", 0.5, 0.5, 0.5], ["O", "8a", 0.125, 0.125, 0.125], ["O", "48f", 0.4218, 0.125, 0.125]], "relaxed_in": "r²SCAN+U (U = 1.7 eV on Mn)", "starting_structure": "a measured one from the Crystallography Open Database", "slab": {"atoms": 198, "thickness_A": 18.2, "surface_cell": {"a": 7.01, "b": 17.17, "gamma": 90.0}}}, "values": {"mean_surface_energy_J_per_m2": null, "ionisation_energy_eV": null, "electron_affinity_eV": null}, "ground_state": {"method": "r²SCAN+U", "program": "dft", "energy_above_hull_meV_per_atom": 0, "magnetic_order": "ferromagnetic"}, "notes_on_the_results": {"notes": ["The slab, or the cell that it's set against, may not have kept the crystal's state of spins and orbitals, since the slab has under a quarter of that cell's gap. So its figures are unreliable, and none is given as a value."], "on_the_method": {"known_error": "None applies, since it gives no value."}}, "run_times": {"this_property": ["The learned potential PET-OMat, first guess at the structure, which DFT may not use (22 atoms): 8 s on 4 vCPUs (AMD EPYC).", "The learned potential PET-OMat, screening and relaxations of candidate slabs, 9 runs: from 11 s (at most 96 atoms) to 6.5 min (at most 200 atoms, 4 faces) on 16 vCPUs (AMD EPYC), summing to 19 min.", "r²SCAN+U single point, 22 runs (spin-polarised): from 24 s (22 atoms, 66 k-points) to 14 min (110 atoms, 32 k-points, cell with vacuum) on 16 vCPUs (AMD EPYC), summing to 1.8 h.", "r²SCAN+U single point, 4 runs (22 atoms, spin-polarised): from 23 s (45 k-points) to 2.5 min (768 k-points) on 4 vCPUs, summing to 4.2 min.", "r²SCAN+U single point, 7 runs (spin-polarised, cell with vacuum): from 7.5 min (198 atoms, 8 k-points) to 46 min (176 atoms, 32 k-points) on 32 vCPUs, summing to 2.9 h.", "r²SCAN+U single point, 2 runs (spin-polarised): 4 s (22 atoms, 136 k-points) and 11 s (132 atoms, 8 k-points, cell with vacuum) on one H100 GPU.", "r²SCAN+U relaxation in a fixed cell, 4 runs (spin-polarised, cell with vacuum): from 6.4 min (110 atoms, 9 k-points, 7 steps) to 16 min (176 atoms, 6 k-points, 8 steps) on 16 vCPUs (AMD EPYC), summing to 38 min.", "r²SCAN+U relaxation in a fixed cell, 4 runs (spin-polarised, cell with vacuum): from 6.1 min (110 atoms, 18 k-points, 6 steps) to 17 min (176 atoms, 18 k-points, 6 steps) on 32 vCPUs (AMD EPYC), summing to 46 min.", "r²SCAN+U relaxation in a fixed cell (132 atoms, 3 k-points, spin-polarised, cell with vacuum, 14 steps): 16 s on one H100 GPU.", "r²SCAN+U single point with band energies, 2 runs (spin-polarised, cell with vacuum): 14 min (198 atoms, 8 k-points, bands at 14 k-points) and 18 min (176 atoms, 32 k-points, bands at 15 k-points) on 32 vCPUs (AMD EPYC).", "r²SCAN+U single point with band energies (22 atoms, 3×3×3 k-mesh, bands at 1 k-point, spin-polarised): 12 s on 4 vCPUs (AMD EPYC).", "HSE06 single point with band energies (22 atoms, 3×3×3 k-mesh, bands at 1 k-point, spin-polarised): 34 s on 16 vCPUs (AMD EPYC).", "HSE06 single point, out of memory (110 atoms, 9 k-points, spin-polarised, cell with vacuum): 65 s on 16 vCPUs (AMD EPYC).", "r²SCAN+U single point with band energies, 2 runs (bands at 14 k-points, spin-polarised, cell with vacuum): 17 min (198 atoms, 8 k-points) and 18 min (176 atoms, 9 k-points) on 16 vCPUs (AMD EPYC).", "r²SCAN+U single point, 3 runs (spin-polarised, cell with vacuum): from 1.9 min (132 atoms, 3 k-points) to 9.9 min (198 atoms, 8 k-points) on 16 vCPUs (AMD EPYC), summing to 14 min.", "HSE06 single point, 2 runs (spin-polarised, cell with vacuum): 15 min (110 atoms, 4 k-points) and 17 min (132 atoms, 3 k-points) on 16 vCPUs (AMD EPYC).", "HSE06 single point (132 atoms, 3 k-points, spin-polarised, cell with vacuum): 15 min on 32 vCPUs (Intel Xeon).", "Together these used 209 vCPU-hours and 32 s of an H100.", "These runs were for 8 cuts of its faces together."]}}